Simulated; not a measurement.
{"formula": "Sc2ZnSn", "space_group": "P4/mmm", "property": "a calculation that gave no result", "of": {"calculation": "magnetocrystalline anisotropy", "settings": {"functional": "r2SCAN", "self-consistent": false}}, "method": {"name": "magnetocrystalline anisotropy, for the crystal as relaxed in r²SCAN", "program": "dft"}, "notes": ["The remaining notes are on the crystal's structure and ground state.", "r²SCAN can give a metal moments that are too large, or that the real one lacks, and can choose the wrong order."], "caution": "The crystal's structure or ground state is in some doubt; see the notes after the results.", "structure": {"cell": {"a": 4.434, "c": 4.152}, "sites": [["Sc", "2e", 0, 0.5, 0.5], ["Zn", "1a", 0, 0, 0], ["Sn", "1c", 0.5, 0.5, 0]], "relaxed_in": "r²SCAN", "starting_structure": "a calculated one from the Alexandria database"}, "ground_state": {"method": "r²SCAN", "program": "dft", "energy_above_hull_meV_per_atom": 99, "magnetic_order": "antiferromagnetic", "kind_of_order_is_decided_in_this_method": false}, "notes_on_the_results": {"notes": ["The anisotropy is not settled, since the spins' response to spin–orbit coupling could not be solved.", "The remaining notes are on the crystal's structure and ground state.", "The magnetic order is undecided, since the lowest states are too close to rank with confidence."]}, "run_times": {"this_calculation": ["r²SCAN single point with force-theorem magnetic anisotropy, stopped by an error (8 atoms, 216 k-points, spin-polarised): 9 s on 16 vCPUs (AMD EPYC)."]}}